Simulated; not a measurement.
{"formula": "Ca5MgCl12", "space_group": "C2/m", "property": "refractive index and optical absorption", "method": {"name": "r²SCAN+rVV10 by independent particles, moved to HSE06's gap, without excitons, local fields, phonons or spin–orbit coupling", "program": "dft", "known_error": "In our tests on 54 crystals with direct gaps over 1.2 eV, it missed the refractive index measured below the gap by 3% on average, while Abbe numbers were about a quarter too high, and absorption near the edge was often only half the measured."}, "notes": ["Local fields would lower the index and the absorption most for light polarised perpendicular to its layers. In our tests on four layered semiconductors, that index less the one within the layers was 0.2 to 0.6 too high, so a large birefringence may be half the real one, and a small one many times too small or of the wrong sign.", "The onsets rest on HSE06's gap, which is too narrow in such halides, and leave out excitons, which lower a real edge and so take back part of that error. In our tests on five, that gap lay from 1.5 eV under the measured edge of absorption to 0.3 above it.", "Coordinates of k are in the reciprocal axes of the conventional cell.", "The remaining notes are on the crystal's structure and ground state.", "The gap of a halide in r²SCAN+rVV10 is typically 25 to 35% too narrow, by our tests."], "values": {"refractive_index_at_long_wavelengths": 1.68, "electronic_permittivity": 2.82, "refractive_index_at_589_nm": 1.7, "refractive_index_at_589_nm_by_polarisation": {"perpendicular to the ab plane": 1.67, "along b": 1.71, "along a": 1.71}, "birefringence_at_long_wavelengths": 0.037, "birefringence_at_589_nm": 0.039, "abbe_number": 47, "onset_of_direct_absorption_at_1_per_μm_eV": 6.93, "onset_above_band_gap_eV": 0.22, "onset_of_direct_absorption_at_10_per_μm_eV": 7.39, "direct_absorption_at_589_nm_per_μm": 0, "efficiency_of_an_ideal_solar_cell_0.5_μm_thick_by_direct_absorption_percent": 0.0}, "structure": {"cell": {"a": 6.933, "b": 12.009, "c": 11.702, "beta": 101.39}, "sites": [["Ca", "2a", 0, 0, 0], ["Ca", "4g", 0, 0.3333, 0], ["Ca", "4h", 0, 0.1667, 0.5], ["Mg", "2d", 0, 0.5, 0.5], ["Cl", "4i", 0.2292, 0, 0.6181], ["Cl", "4i", 0.3741, 0, 0.1237], ["Cl", "8j", 0.1945, 0.3449, 0.6181], ["Cl", "8j", 0.1245, 0.1669, 0.8739]], "relaxed_in": "r²SCAN+rVV10", "starting_structure": "a calculated one from the Alexandria database"}, "ground_state": {"method": "r²SCAN+rVV10", "program": "dft", "energy_above_hull_meV_per_atom": 35, "magnetic_order": "none"}, "notes_on_the_results": {"notes": ["Every transition is moved up by 0.81 eV, which makes the least direct gap 6.77 eV, as in HSE06. The band gap in HSE06 is 6.71 eV, and without phonons nothing is absorbed between the two. The calculated cell is nearly 3 copies of a smaller one, whose bands it folds together, so the least direct gap here may be an indirect gap of that smaller cell.", "The transition across r²SCAN+rVV10's least direct gap, at a point near k = (0, 0.87, 0) in this cell's folded zone, is forbidden or nearly so: its Kane energy 2|p|²/m is under 0.01 eV. The first transition at that point whose mean Kane energy is 1 eV or more lies 1.02 eV higher.", "Some polarisation reaches 1 per μm at 6.86 eV, and at 7.02 eV all of them do, a spread of 0.16 eV. The first polarisation lies perpendicular to the ab plane and the last along b, 90° apart.", "Up to 14 eV, the mean ε₂, smoothed by 0.1 eV, has peaks of 3.6 at 8.0 eV, 5.4 at 9.9 eV and 2.9 at 12.8 eV."]}, "run_times": {"this_property": ["HSE06 single point with band energies (18 atoms, 12 k-points, bands at 6 k-points): 34 s on 16 vCPUs (Intel Xeon).", "r²SCAN+rVV10 single point with independent-particle optics (18 atoms, 45 k-points, 190 bands, k·p interpolation between the k-points): 59 s on 16 vCPUs (Intel Xeon).", "r²SCAN+rVV10 single point with independent-particle optics (18 atoms, 45 k-points, 1 k-point for the optics, 79 empty bands): 22 s on 16 vCPUs (Intel Xeon).", "Together these used 31 vCPU-minutes."]}}